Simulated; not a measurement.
{"formula": "La2AgAuZn4", "space_group": "Amm2", "property": "optical response and colour of a metal", "method": {"name": "r²SCAN", "program": "dft", "known_error": "In our tests on 21 metals, its reflectance near 633 nm missed the measured one by 4 percentage points in the median, but by 19 to 28 in copper, TiN and AuAl₂, and in an earlier test by 38 in VN."}, "notes": ["The spectrum is that of independent particles, without local fields or spin–orbit coupling. The free electrons' damping isn't calculated, but taken as 0.1 eV. The transitions between bands are smeared by 0.1 eV, and their lifetimes, which would smooth peaks and dips, are left out.", "A reflectance is a flat surface's at normal incidence, and the colour is that of its mirror reflection in daylight. They and ε are means over polarisations. The film is free-standing and has that mean ε, and the sunlight is AM1.5G. The sphere is far smaller than the wavelength, and a value for a range is a mean over photon energy. The dip is the lowest clear local minimum from 390 to 750 nm, and its place is only rough.", "r²SCAN misplaces the f levels of La, so the transitions from or to them are unreliable.", "The lowest plasmon is taken as the first energy at which ε₁ rises through zero with an ε₂ under 2, or under 5 if that zero is sharp. The strongest peak of energy loss can lie far higher. Over 8 eV ε₁ often grazes zero, so the plasmon can be many eV wide, and another zero could have counted. Its energy hasn't been tested against measurement."], "structure": {"cell": {"a": 6.847, "b": 4.705, "c": 10.269}, "sites": [["La", "2a", 0, 0, 0], ["La", "2b", 0.5, 0, 0.1919], ["Ag", "2a", 0, 0, 0.2984], ["Au", "2b", 0.5, 0, 0.8939], ["Zn", "4c", 0.185, 0, 0.7164], ["Zn", "4c", 0.3145, 0, 0.4761]], "relaxed_in": "r²SCAN", "starting_structure": "a calculated one from the Open Quantum Materials Database"}, "values": {"unscreened_plasma_energy_of_free_electrons_eV": 3.8, "least_unscreened_plasma_energy_over_polarisations_eV": 3.42, "polarisation_of_plasmon_and_onset": "along b", "lowest_plasmon_eV": 12.24, "interband_onset_eV": null, "reflectance_percent": {"450 nm": 54, "550 nm": 62, "633 nm": 59, "650 nm": 58}, "permittivity_at_633_nm": {"ε1": -4.7, "ε2": 23}, "dip_in_reflectance": {"wavelength_nm": 660, "reflectance_percent": 58}, "interband_ε2": {"0.5 eV": 84, "0.75 eV": 57, "1 eV": 40, "1.25 eV": 26, "1.5 eV": 20, "2 eV": 23, "3 eV": 9.5, "5 eV": 5.8}, "plasmonic_quality_−ε1/ε2_at_633_nm": 0.2, "colour_CIELAB": {"L*": 83, "a*": -4, "b*": 6, "C*": 8}, "sunlight_absorbed_by_an_opaque_piece_percent": 37, "daylight_through_a_10_nm_film_percent": 24, "width_of_hyperbolic_range_eV": 0.0, "absorption_of_a_small_sphere_in_water_um2_per_um3": {"400 to 700 nm": 20, "700 to 1350 nm": 5.4}, "mean_interband_ε2_from_800_to_2500_nm": 42}, "ground_state": {"method": "r²SCAN", "program": "dft", "energy_above_hull_meV_per_atom": 34, "magnetic_order": "none"}, "notes_on_the_results": {"notes": ["The free electrons' plasma energy is 3.80 eV (3.7 along a, 4.2 along b and 3.4 along c). The plasmon is given for light polarised along b, where the crystal conducts best. That polarisation's ε₁ first rises through zero at 3.93 eV, but with an ε₂ of 6.8 that is too damped to count as a plasmon. The lowest zero that is sharp, or has little loss, is the plasmon at 12.24 eV.", "Up to 8 eV, the mean ε₂ of the transitions between bands has a local peak of 7.1 at 5.3 eV. For light polarised along b, the ε₂ of the transitions between bands is already over 1 at 0.3 eV, the lowest energy that is looked at, so no onset is given. A clear window, in which it stays under 1 just above the plasmon, is looked for only where the plasmon lies under 5 eV.", "At 633 nm, by axis, ε is −4.0 + 19i along a, −3.1 + 17i along b and −6.9 + 33i along c. Depending on the polarisation, it reflects 57% along a, 55% along b and 65% along c, a contrast of 10 points.", "Between 0.5 and 5 eV, a small sphere of it in water absorbs with its most prominent peak at 4.67 eV, where its cross-section for each volume is 84 μm² per μm³ and ε is −2.1 + 4.3i for the polarisation that absorbs most. The sphere's plasmon needs ε₁ near −3.5 and a small ε₂.", "From 4.82 eV to 5.25 eV, ε₁ is negative for one polarisation and positive for another, and that is the widest of several such stretches. But to count as hyperbolic it has to be larger in size than ε₂ in both, and no such range is 0.05 eV wide. Within that stretch it comes nearest at 5.08 eV, where ε is 1.0 + 6.5i along a, −1.5 + 6.7i along b and −0.30 + 5.6i along c."]}, "run_times": {"this_property": ["r²SCAN single point with independent-particle optics (8 atoms, 480 k-points, 240-point k-mesh for the optics, 128 bands, k·p interpolation between the k-points): 2.3 min on 4 vCPUs (AMD EPYC)."]}}